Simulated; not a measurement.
{"material": "amorphous As₅₀Sb₂₀Te₃₀", "nominal_atomic_percent": {"As": 50.0, "Sb": 20.0, "Te": 30.0}, "how_its_cells_were_made": "A learned potential (a NEP) cooled 6 melts of about 100 atoms (starting temperature 1200 K) at 0.7 K/ps, under 0.3 GPa, and another, PET-MAD, annealed them. VASP, in r²SCAN+rVV10 without spin, then relaxed each glass's atoms and volume at 0 K. The melts were cooled under a load, which was chosen to bring six trial glasses near their measured densities. So fast a quench leaves more disorder than a real glass has, and the composition may really crystallise or unmix.", "cell": "Number 2 of 6. One cell's values scatter about the glass's.", "atoms_in_the_cell": {"As": 50, "Sb": 20, "Te": 30}, "structure": {"method": "A learned potential's quench, last relaxed in r²SCAN+rVV10 by our DFT code.", "cubic_cell_side_angstrom": 14.37, "positions_angstrom": {"As": [[7.27, 5.72, 5.34], [13.25, 3.0, 6.06], [9.62, 3.83, 8.9], [3.99, 2.81, 8.82], [9.5, 4.12, 14.22], [2.83, 2.6, 11.01], [11.14, 3.45, 12.45], [7.66, 7.91, 4.26], [6.16, 2.89, 9.99], [13.25, 4.9, 4.46], [1.12, 8.3, 3.82], [3.94, 10.57, 13.34], [9.63, 9.1, 11.59], [13.37, 9.24, 12.86], [6.42, 0.41, 9.66], [13.97, 13.1, 4.7], [5.64, 2.15, 13.77], [7.35, 8.51, 12.34], [5.11, 9.58, 6.62], [12.8, 6.43, 6.3], [3.01, 2.69, 2.14], [1.84, 2.93, 14.3], [5.12, 5.74, 10.93], [3.66, 7.75, 11.46], [12.93, 4.56, 7.99], [1.37, 2.77, 6.7], [12.28, 11.43, 12.87], [1.0, 4.43, 8.52], [6.51, 9.37, 10.16], [4.31, 0.39, 8.3], [9.71, 5.46, 5.73], [5.22, 14.29, 12.75], [5.74, 0.39, 6.26], [8.6, 10.66, 9.88], [7.47, 3.22, 7.87], [9.13, 2.86, 11.09], [5.02, 1.31, 1.61], [12.42, 0.5, 3.79], [11.76, 12.04, 10.49], [1.67, 0.61, 2.32], [0.51, 2.54, 10.14], [0.85, 0.9, 8.33], [13.81, 2.96, 0.78], [7.5, 6.15, 11.63], [7.84, 0.8, 7.58], [9.88, 10.94, 13.26], [3.14, 0.17, 11.42], [1.85, 11.16, 12.18], [14.21, 2.04, 3.04], [9.68, 0.61, 10.27]], "Sb": [[10.12, 11.32, 3.31], [13.36, 8.9, 2.22], [9.08, 9.76, 7.41], [2.07, 14.37, 4.86], [0.69, 7.84, 6.45], [3.13, 11.89, 9.92], [7.13, 11.93, 3.54], [11.85, 13.33, 1.65], [10.74, 5.87, 3.21], [5.11, 7.9, 0.96], [1.28, 5.67, 3.44], [12.89, 10.48, 6.74], [4.23, 12.83, 0.45], [8.24, 1.66, 0.03], [2.06, 5.66, 0.02], [14.14, 8.84, 10.27], [6.92, 2.49, 3.16], [8.9, 6.4, 9.31], [12.29, 0.3, 10.7], [11.42, 7.42, 13.31]], "Te": [[8.95, 13.93, 12.55], [1.24, 13.64, 12.97], [11.76, 8.54, 8.57], [10.53, 3.26, 2.13], [4.44, 5.63, 2.47], [2.55, 9.11, 0.82], [14.31, 11.94, 2.34], [5.74, 11.71, 11.07], [5.12, 8.69, 4.09], [10.55, 12.11, 6.75], [2.55, 5.77, 6.0], [1.49, 6.2, 11.6], [12.48, 0.93, 14.07], [11.42, 8.93, 4.48], [11.89, 5.67, 11.14], [2.91, 11.0, 6.33], [9.92, 2.87, 5.49], [13.27, 6.26, 0.87], [3.38, 12.08, 3.81], [9.99, 9.46, 1.08], [6.92, 12.0, 0.7], [6.54, 6.67, 7.72], [14.08, 11.62, 9.37], [8.3, 0.12, 4.05], [4.93, 2.65, 5.22], [12.62, 0.54, 7.85], [6.82, 11.57, 6.93], [4.92, 5.44, 13.58], [8.05, 6.49, 2.1], [2.91, 9.01, 9.26]]}}, "density": {"method": "The volume that VASP's r²SCAN+rVV10 gave after the learned potential's quench.", "known_error": "It was about 4% under the measured density in 32 chalcogenide glasses and films.", "g_per_cm3": 5.6}, "thermal_conductivity": {"method": "Calculated by the harmonic theory of Allen and Feldman, in r²SCAN+rVV10 without spin, by our plane-wave PAW DFT code. That relaxed the cell's atoms again at its volume, to 0.003 eV/Å, and found its force constants by perturbation theory, at 300 eV and Γ. They were interpolated to 4×4×4 wavevectors. The long-ranged forces of the Born charges are left out in this cell, where the filled and empty levels at that k-point, which may be a defect's, lie within 0.5 eV, and the levels there are smeared by 0.05 eV. A mode's diffusivity sums its couplings to the others by the heat flux, and we gave that sum's delta function a Gaussian's standard deviation of 0.34 meV, which is four spacings of the lower half of the modes. The modes have Bose–Einstein statistics, and the structure is frozen at every temperature. Anharmonicity, the long free paths of sound waves, any electrons' heat and a film's interfaces are left out.", "known_error": "It usually reads low, and it failed its check on changes. For about 35 chalcogenide glasses and films at room temperature, it gave a median of about 0.75 of the measured value, and 0.6 to 1.15 for eight in ten. Most bulk selenides read about 0.7, as did Ge₂Sb₂Te₅, the best-measured film, while one laboratory's films and two Te-rich glasses mostly read high. It followed the changes among bulk Ge–Ga–Se glasses, but among like tellurides it did worse than assuming none. Other temperatures are unchecked, and many such glasses soften or crystallise below 600 K.", "at_300_k_w_per_m_k": 0.154, "along_x_y_and_z_at_300_k_w_per_m_k": [0.146, 0.155, 0.16], "by_temperature_w_per_m_k": {"100 K": 0.143, "150 K": 0.15, "200 K": 0.152, "250 K": 0.153, "300 K": 0.154, "400 K": 0.154, "500 K": 0.155, "600 K": 0.155}}, "run_times": ["r²SCAN+rVV10 relaxation, perturbation theory and Allen–Feldman sums in our DFT code (100 atoms): 1,071 s on 16 vCPUs (AMD EPYC)."]}